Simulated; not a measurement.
{"formula": "LaMgAg2", "space_group": "Fm-3m", "property": "Bader charges", "method": {"name": "r²SCAN, with Bader's analysis of the density", "program": "our DFT code", "known_error": "In our tests on over 100 crystals, our DFT code's and VASP's mean charges of an element differed by 0.01 e in the median, and by about 0.3 e at most, in perchlorates, where our DFT code's match a calculation with all the electrons."}, "notes": ["A Bader charge is not an oxidation state: in a salt it's usually smaller, and in an alloy it also counts how the atoms share the space.", "Our own script averages the atoms' charges, and gives any maximum of the density on a bond between two like atoms of a non-metal or metalloid to those atoms.", "Electrons between the atoms, as in an electride, count as an atom's unless the density has a maximum there."], "caution": "The crystal's structure or ground state is in some doubt; see the notes after the results.", "structure": {"cell": {"a": 7.233}, "sites": [["La", "4a", 0, 0, 0], ["Mg", "4b", 0.5, 0.5, 0.5], ["Ag", "8c", 0.25, 0.25, 0.25]], "relaxed_in": "r²SCAN", "starting_structure": "a calculated one from the Materials Project"}, "values": {"mean_charges_e": {"La": 1.39, "Mg": 1.32, "Ag": -1.36}, "mean_basin_volumes_Å3": {"La": 22.8, "Mg": 9.3, "Ag": 31.2}}, "ground_state": {"method": "r²SCAN", "program": "our DFT code", "energy_above_hull_meV_per_atom": 24, "magnetic_order": "none"}, "notes_on_the_results": {"notes": ["The remaining notes are on the crystal's structure and ground state.", "Another structure of this formula, one built by analogy with a form of LaMgCu₂, in space group P6_3/mmc, lies 24 meV per atom below the crystal."]}, "run_times": {"this_property": ["Our DFT code, r²SCAN single point with Bader charges (4 atoms, 13×13×13 k-mesh): 8 s on 4 vCPUs (AMD EPYC)."]}}